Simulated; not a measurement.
{"formula": "Sr2FeTaO6", "space_group": "P2_1/c", "property": "altermagnetism and spin splitting", "method": {"name": "r²SCAN+U (U = 2.5 eV on Fe)", "program": "dft", "known_error": "Its classing of a given order agreed with a second analysis for all 137 antiferromagnets in our tests, so it is as sure as the calculated order and structure."}, "notes": ["These values belong to the calculated collinear order, which may well not be the real one, and another order would have others.", "The values leave out spin–orbit coupling.", "The remaining notes are on the crystal's structure and ground state.", "In our tests on oxides, the gap in r²SCAN with a U missed measured ones by 0.5 eV on average, and was about as often too wide as too narrow.", "r²SCAN+U can choose the wrong magnetic order, or give one to a crystal that really has none."], "structure": {"cell": {"a": 5.634, "b": 5.613, "c": 9.724, "beta": 125.41}, "sites": [["Sr", "4e", 0.2472, 0.009, 0.7497], ["Fe", "2a", 0, 0, 0], ["Ta", "2d", 0.5, 0, 0.5], ["O", "4e", 0.2137, 0.234, 0.4746], ["O", "4e", 0.241, 0.7383, 0.4745], ["O", "4e", 0.3015, 0.0035, 0.2525]], "relaxed_in": "r²SCAN+U (U = 2.5 eV on Fe)", "starting_structure": "a calculated one from the Materials Project"}, "values": {"is_altermagnet": false, "largest_spin_moment_within_a_sphere_μB": 4.03, "best_other_order_less_best_altermagnet_meV_per_magnetic_atom": -17}, "ground_state": {"method": "r²SCAN+U", "program": "dft", "energy_above_hull_meV_per_atom": 0, "magnetic_order": "antiferromagnetic"}, "notes_on_the_results": {"notes": ["In the calculated order, spins are opposed in 2/5 of the Fe–Fe pairs at 5.61 Å and in all at 5.63 Å. The real crystal's pattern can be another.", "It isn't an altermagnet, since a translation takes one spin's atoms to the other's, which makes the two spins' bands the same at every k-point. Of the orders that were searched, the best altermagnet lies 17 meV per Fe higher. That compares the best order of each sort on the structure and k-points of the search's rougher runs, and so leaves out what each gains by relaxing."]}}